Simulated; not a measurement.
{"formula": "SrPd9Ge2", "space_group": "I4_1/amd", "property": "relaxed structure and formation energy", "method": {"name": "r²SCAN", "program": "dft", "known_error": "On alloys and other crystals with few anions or none in our tests, it missed measured formation enthalpies by 0.05 eV per atom and volumes by 1.5% on average. Its competing phases and elements may have used any of our builds. Put on one zero, their energies agreed within 0.13 meV per atom in nine of ten, but about one magnetic run in fifty ended in another state."}, "notes": ["A learned potential took the relaxation's first steps, and DFT finished it. No distortion of lower symmetry was looked for, except any that an order of spins or orbitals brings, so the crystal may be unstable against one.", "The hull is built from a list of measured and predicted phases of these elements, in the same method. Most of those were relaxed by a learned potential and then loosely by DFT, which in a few left the potential's cell as it was.", "In our tests the cohesive energies of 22 transition metals missed by 0.4 eV per atom on average, and a compound carries its elements' errors in proportion.", "The states at the Fermi level are averaged over about 0.1 eV.", "A label such as Pd1 counts that element's sites, in the structure's order.", "The formation energy is relative to fcc Sr (ferromagnetic in r²SCAN, unlike the real metal; the moments lower that metal by about 8 meV per Sr atom), fcc Pd (ferromagnetic in r²SCAN, unlike the real metal; the moments lower that metal by about 10 meV per Pd atom) and diamond Ge.", "Our list of phases has no other structure of this formula, so none was compared."], "structure": {"origin_choice": 2, "cell": {"a": 10.904, "c": 6.751}, "sites": [["Sr", "4a", 0, 0.75, 0.125], ["Pd", "4b", 0, 0.25, 0.375], ["Pd", "32i", 0.1232, 0.051, 0.1859], ["Ge", "8d", 0, 0, 0.5]], "relaxed_in": "r²SCAN", "before_relaxation": {"source": "a calculated one from the Alexandria database", "space_group": "I4_1/amd", "origin_choice": 2, "cell": {"a": 10.99, "c": 6.837}, "sites": [["Sr", "4a", 0, 0.75, 0.125], ["Pd", "4b", 0, 0.25, 0.375], ["Pd", "32i", 0.1232, 0.0509, 0.1856], ["Ge", "8d", 0, 0, 0.5]]}}, "values": {"formation_energy_eV_per_atom": -0.468, "energy_above_hull_meV_per_atom": 4, "cohesive_energy_eV_per_atom": 4.34, "band_gap_eV": 0.0, "states_at_fermi_level_per_eV_per_atom": 0.38, "unenhanced_sommerfeld_coefficient_mJ_per_K2_per_mol_of_atoms": 0.9, "density_g_per_cm3": 9.85, "volume_Å3_per_atom": 16.72, "magnetic_order": "none", "dimensions_of_bonding": 3, "is_polar": false, "nearest_neighbours_Å": {"Pd–Ge": 2.57, "Pd–Pd": 2.69, "Sr–Pd": 3.3}, "neighbours": {"Sr": "18 Pd (8 at 3.30, 2 at 3.38 and 8 at 3.57 Å) and 4 Ge at 3.72 Å", "Pd1": "8 Pd at 2.85 Å, 4 Ge at 2.85 Å and 2 Sr at 3.38 Å", "Pd2": "2 Ge at 2.57 and 2.61 Å, 8 Pd at 2.69 to 2.90 Å and 2 Sr at 3.30 and 3.57 Å", "Ge": "10 Pd (4 at 2.57, 4 at 2.61 and 2 at 2.85 Å) and 2 Sr at 3.72 Å"}, "lowest_mixture_of_other_formulas": [{"formula": "Pd3Ge", "space_group": "Pnma", "share_of_atoms": 0.667, "formation_energy_eV_per_atom": -0.439, "structure_is_by_analogy": true}, {"formula": "SrPd3", "space_group": "R-3m", "share_of_atoms": 0.333, "formation_energy_eV_per_atom": -0.54, "structure_is_from": "Alexandria"}], "energy_above_that_mixture_meV_per_atom": 4}, "notes_on_the_results": {"notes": ["The relaxed crystal is itself among the listed phases, one from Alexandria.", "No lower state came from starting with parallel spins."]}, "run_times": {"relaxation_and_ground_state": ["The learned potential PET-MAD, first guess at the structure, which DFT may not use (24 atoms): 14 s on 4 vCPUs (AMD EPYC).", "r²SCAN single point, 2 runs (24 atoms): 15 s (96 k-points, light settings) and 27 s (32 k-points, spin-polarised) on 4 vCPUs (AMD EPYC).", "r²SCAN single point, 3 runs (24 atoms): from 9 s (256 k-points) to 27 s (96 k-points, spin-polarised, light settings) on 16 vCPUs, summing to 53 s.", "r²SCAN relaxation (24 atoms, 96 k-points, 5 steps): 24 s on 16 vCPUs (Intel Xeon).", "r²SCAN single point with band energies (24 atoms, 108 k-points, bands at 72 k-points): 13 s on 16 vCPUs (AMD EPYC).", "Together these used 28 vCPU-minutes."]}}